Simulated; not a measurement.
{"formula": "SiO2", "space_group": "C2/c", "property": "band gap", "method": {"name": "HSE06, without phonons or spin–orbit coupling, but for the values that name the coupling", "program": "dft"}, "notes": ["The remaining notes are on the crystal's structure and ground state.", "A crystal with this formula and space group has been made, but this one began from another, predicted structure, and needn't have the same arrangement of atoms."], "caution": "The crystal's structure or ground state is in some doubt; see the notes after the results.", "values": {"band_gap_eV": 7.61, "gap_type": "direct", "valence_top_at": "Γ", "conduction_bottom_at": "Γ", "least_direct_gap_eV": 7.61, "band_gap_with_spin_orbit_eV": 7.61}, "measured": ["Measured on SiO2 (amorphous, fused silica): band gap 8.9 eV.", "Measured on SiO2 (hexagonal, P3121): band gap 8.9 eV (direct).", "Measured on SiO2 (amorphous, fused silica): band gap 9.0 eV (298 K).", "Measured on SiO2 (P42/mnm): optical gap 8.75 eV (single crystal, 290 K, optical absorption threshold)."], "structure": {"cell": {"a": 8.9, "b": 4.856, "c": 8.703, "beta": 112.85}, "sites": [["Si", "8f", 0.1877, 0.1343, 0.8132], ["O", "4c", 0.25, 0.25, 0], ["O", "4e", 0, 0.962, 0.25], ["O", "8f", 0.2028, 0.3708, 0.6894]], "relaxed_in": "r²SCAN", "starting_structure": "a calculated one from the Alexandria database"}, "ground_state": {"method": "r²SCAN", "program": "dft", "energy_above_hull_meV_per_atom": 9, "band_gap_eV": 6.44, "magnetic_order": "none"}, "notes_on_the_results": {"notes": ["Spin–orbit coupling doesn't change the gap in r²SCAN on this structure, and so is taken not to change HSE06's.", "The remaining notes are on the crystal's structure and ground state.", "The crystal lies 9 meV per atom above another structure of this formula, a measured one (COD 9005017) in space group P3_221."], "on_the_method": {"known_error": "In our tests on 19 crystals other than halides to which it gave over 6 eV, HSE06 missed the measured gap, mostly an edge of absorption, by 0.65 eV on average, and was usually too narrow."}}, "run_times": {"this_property": ["HSE06 single point with band energies (12 atoms, 30 k-points, bands at 5 k-points): 9 s on 16 vCPUs (AMD EPYC).", "r²SCAN+SOC single point with band energies (12 atoms, 64 k-points, with a search for the band edges over many further k-points): 14 s on 16 vCPUs (AMD EPYC).", "Together these used 6.1 vCPU-minutes.", "Of these, the runs added for a study of the band edges with spin–orbit coupling (methods run: r²SCAN+SOC) used 3.7 vCPU-minutes.", "A calculation may also rest on runs that weren't added for it."]}}